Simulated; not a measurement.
{"material": "amorphous Hf₅₀Al₂₆Zr₁₅La₉ oxynitride with 31% N", "nominal_atomic_percent": {"Al": 10.08, "Hf": 19.38, "La": 3.49, "N": 18.98, "O": 42.26, "Zr": 5.81}, "how_its_cells_were_made": "The learned potential PET-MAD-S 1.6 cooled 6 melts of about 102 atoms (starting temperature 4100 to 4500 K) at 90 to 280 K/ps, with its pressure corrected to DFT's, to 45% of their starting temperature, and then to 300 K in a few ps. VASP, in r²SCAN+rVV10 without spin, then relaxed each glass's atoms and volume at 0 K. Springs kept the hot anions from pairing. So fast a quench leaves more disorder than a real glass has, and the composition may really crystallise or unmix.", "cell": "Number 1 of 6. One cell's values scatter about the glass's.", "atoms_in_the_cell": {"Al": 10, "Hf": 20, "La": 3, "N": 19, "O": 43, "Zr": 6}, "structure": {"method": "A learned potential's quench, last relaxed in r²SCAN+rVV10 by our DFT code.", "cubic_cell_side_angstrom": 10.801, "positions_angstrom": {"Al": [[5.56, 2.75, 6.39], [0.52, 4.55, 3.65], [9.33, 7.24, 7.18], [1.32, 10.04, 9.12], [1.58, 2.56, 8.33], [1.03, 7.27, 1.75], [10.62, 3.81, 0.02], [10.73, 7.21, 9.72], [5.57, 8.45, 8.82], [3.05, 6.69, 10.05]], "Hf": [[3.53, 6.85, 3.81], [8.73, 9.67, 9.27], [4.31, 3.98, 9.04], [9.07, 9.61, 4.4], [7.12, 0.31, 6.97], [9.57, 1.42, 2.49], [3.82, 9.29, 1.0], [2.88, 4.31, 1.95], [9.59, 1.8, 9.15], [3.02, 9.01, 6.17], [7.69, 5.22, 8.5], [2.18, 3.01, 5.53], [8.57, 4.58, 2.42], [0.33, 7.14, 4.7], [7.1, 10.8, 1.07], [7.83, 6.4, 4.66], [4.95, 6.57, 6.89], [4.65, 0.66, 9.39], [1.85, 5.68, 7.21], [5.67, 3.58, 3.31]], "La": [[1.85, 1.42, 0.65], [5.79, 6.3, 0.92], [9.26, 3.24, 5.63]], "N": [[2.89, 10.62, 2.28], [7.29, 4.47, 4.14], [4.5, 2.69, 4.87], [8.11, 0.83, 10.25], [10.77, 8.42, 2.87], [0.95, 4.78, 5.47], [5.25, 10.56, 0.29], [4.42, 8.48, 7.43], [0.64, 2.21, 6.66], [3.1, 6.72, 5.88], [9.11, 0.41, 7.64], [8.28, 3.29, 8.74], [9.99, 3.29, 3.21], [2.81, 3.74, 7.41], [1.78, 6.01, 2.93], [9.84, 0.74, 4.56], [9.73, 5.88, 3.7], [10.65, 9.06, 9.6], [4.69, 8.07, 2.53]], "O": [[6.29, 4.8, 9.89], [0.34, 0.33, 1.99], [1.76, 9.96, 7.4], [2.35, 7.72, 0.65], [3.07, 2.23, 9.43], [0.31, 3.51, 9.16], [8.63, 10.2, 2.42], [1.31, 3.97, 0.86], [4.06, 2.6, 2.11], [6.38, 6.94, 8.36], [10.49, 6.86, 0.66], [5.45, 2.42, 9.97], [7.3, 9.98, 5.36], [6.58, 4.11, 1.55], [4.56, 7.85, 10.23], [3.73, 5.93, 8.48], [0.23, 9.36, 5.29], [2.84, 10.3, 10.03], [10.29, 2.09, 0.43], [9.36, 6.41, 8.87], [4.38, 10.02, 5.02], [4.52, 5.21, 2.97], [9.0, 4.35, 0.41], [6.31, 10.06, 8.63], [9.2, 7.78, 5.42], [2.28, 8.44, 4.21], [7.19, 2.09, 6.0], [3.67, 5.12, 0.07], [5.64, 4.32, 7.34], [5.8, 7.07, 5.04], [8.36, 8.59, 7.72], [5.83, 0.07, 2.99], [7.82, 8.92, 0.22], [7.89, 6.43, 1.7], [7.65, 1.9, 1.83], [0.8, 0.95, 9.04], [2.19, 0.76, 4.81], [0.29, 7.03, 6.83], [1.46, 6.5, 9.21], [8.29, 5.73, 6.57], [7.7, 8.18, 3.45], [5.27, 1.33, 7.48], [1.92, 3.34, 3.46]], "Zr": [[1.22, 10.19, 3.49], [5.86, 9.1, 3.95], [9.02, 8.06, 1.7], [0.11, 0.3, 6.49], [4.0, 0.9, 3.68], [7.27, 2.99, 10.67]]}}, "density": {"method": "The volume that VASP's r²SCAN+rVV10 gave after the learned potential's quench.", "known_error": "It was 4% from the measured density (root mean square) in 45 oxide glasses and dense films.", "g_per_cm3": 7.59}, "thermal_conductivity": {"method": "Calculated by the harmonic theory of Allen and Feldman, in r²SCAN+rVV10 without spin, by our plane-wave PAW DFT code. That relaxed the cell's atoms again at its volume, to 0.003 eV/Å, and found its force constants by perturbation theory, at 500 eV and Γ. They were interpolated to 4×4×4 wavevectors, with the long-ranged forces of the Born charges. A mode's diffusivity sums its couplings to the others by the heat flux, and we gave that sum's delta function a Gaussian's standard deviation of 1.2 meV, which is four spacings of the lower half of the modes. The modes have Bose–Einstein statistics, and the structure is frozen at every temperature. Anharmonicity, the long free paths of sound waves, any electrons' heat and a film's interfaces are left out.", "known_error": "It usually reads low, and it failed its check on films. For about 55 bulk oxide glasses at room temperature, it gave a median 0.8 of the measured value, and 0.65 to 1.1 for eight in ten. About a quarter of those were measured as diffusivities, which we multiplied by our own heat capacities. For 19 oxide and nitride films the median was 0.8 too, but that range was 0.5 to 1.6, and it predicted the changes between one laboratory's films no better than assuming none. In–Zn and In–Ga–Zn oxides read 0.45 to 0.75, and no oxide of Hf or Zr could be checked. Other temperatures are nearly unchecked, and the cold values can be much lower still, as Si₃N₄'s was at 100 K.", "at_300_k_w_per_m_k": 0.818, "along_x_y_and_z_at_300_k_w_per_m_k": [0.843, 0.835, 0.777], "by_temperature_w_per_m_k": {"100 K": 0.375, "150 K": 0.534, "200 K": 0.659, "250 K": 0.751, "300 K": 0.818, "400 K": 0.903, "500 K": 0.951, "600 K": 0.98}}, "dielectric_response": {"method": "Perturbation theory in r²SCAN+rVV10 by our DFT code, on a shifted 2×2×2 mesh, with the ions' part from the harmonic modes at Γ. One soft mode can dominate that part in a cell.", "known_error": "These weren't themselves checked against measurements. In 356 oxide cells both constants were a median 2% above those of a method in VASP, whose static constant erred by about 25% against measured oxides. That one was 1.6 to 1.8 times too high for five of nine films with much La or Zr, and only 0.4 to 0.6 of the four highest measured constants, those of Nb₂O₅, SrTa₂O₆, LaLuO₃ and a bismuth borate.", "electronic_dielectric_constant": 5.06, "static_dielectric_constant": 20.8, "mean_born_charges_e": {"Al": 2.98, "Hf": 4.75, "La": 4.24, "N": -3.1, "O": -2.52, "Zr": 4.93}}, "notes_on_the_results": {"remarks": ["1 of the 6 melts showed Bragg peaks at first, and ended amorphous only when cooled again, faster."]}, "run_times": ["r²SCAN+rVV10 relaxation, perturbation theory with a field and Allen–Feldman sums in our DFT code (101 atoms): 684 s on 16 vCPUs (AMD EPYC)."]}